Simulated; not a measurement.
{"formula": "Bi2ZnF8", "space_group": "C2/m", "property": "effective masses", "method": {"name": "r²SCAN without spin–orbit coupling or phonons, as the bare bands' conductivity masses, averaged over each edge's carriers at 300 K", "program": "The DFT code and BoltzTraP2 26.3.1", "known_error": "Without spin–orbit coupling, masses in compounds of Tl, Pb, Bi, Po or At can be far off, and in our tests on two lead chalcogenides were about four times the measured ones or more."}, "notes": ["A carrier's mass is the harmonic mean over directions.", "The distance to the next band is the least at one k-point, among the states within 0.1 eV of the edge.", "Spin–orbit coupling on its heavy atoms can change the masses markedly.", "Coordinates of k are in the reciprocal axes of the conventional cell.", "The remaining notes are on the crystal's structure and ground state.", "Without spin–orbit coupling, the gap in r²SCAN of a compound of Pb, Bi or Po can be far wider than the real one, as it is in PbTe and Bi₂Te₃.", "With spin–orbit coupling a gap in r²SCAN is usually too narrow, so it needn't be nearer the real one than the gap without."], "values": {"electron_mass_mₑ": 1.3, "electron_masses_by_direction_mₑ": {"at 13° from c": 0.62, "at 13° from the normal to the bc plane": 2.5, "along b": 3.3}, "electron_density_of_states_mass_mₑ": 2.5, "effective_density_of_conduction_states_at_300_K_per_cm3": 9.7e+19, "conduction_bottom_at": "near k = (0.06, 0, −0.46)", "distance_to_the_next_conduction_band_eV": 0.27, "hole_mass_mₑ": 1.7, "hole_masses_by_direction_mₑ": {"along b": 1.5, "at 9° from c": 1.5, "at 9° from the normal to the bc plane": 2.4}, "hole_density_of_states_mass_mₑ": 3.0, "effective_density_of_valence_states_at_300_K_per_cm3": 1.3e+20, "valence_top_at": "zone-boundary point k = (0.5, 0.5, −0.5)", "distance_to_the_next_valence_band_eV": 0.17}, "structure": {"cell": {"a": 9.821, "b": 7.3, "c": 4.714, "beta": 109.96}, "sites": [["Bi", "4i", 0.3223, 0, 0.6485], ["Zn", "2a", 0, 0, 0], ["F", "4i", 0.1286, 0, 0.7573], ["F", "4i", 0.4107, 0, 0.1607], ["F", "8j", 0.1421, 0.1887, 0.2618]], "relaxed_in": "r²SCAN", "starting_structure": "a calculated one from the Alexandria database"}, "ground_state": {"method": "r²SCAN", "program": "dft", "energy_above_hull_meV_per_atom": 25, "magnetic_order": "none"}, "run_times": {"this_property": ["r²SCAN single point with band energies, 2 runs (11 atoms, 60 k-points): 7 s (bands at 1 k-point) and 14 s (bands at 110 k-points) on 4 vCPUs (AMD EPYC).", "r²SCAN single point with band energies, 4 runs (11 atoms, 60 k-points): from 9 s (bands at 258 k-points) to 18 s (bands at 320 k-points) on 16 vCPUs (AMD EPYC), summing to 49 s.", "BoltzTraP2, band interpolation and Boltzmann transport (11 atoms, 4 bands, 615 irreducible k-points): 18 s on 4 vCPUs (AMD EPYC).", "Together these used 16 vCPU-minutes."]}}